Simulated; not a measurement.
{"material": "amorphous Ti₀.₇Ga₀.₃O₁.₈₅ on Si", "family": "amorphous insulators on silicon, germanium and other cubic channels", "design": {"channel": "Si", "host": "Ti", "guest": "Ga", "share": 0.3, "nitrogen": 0}, "what": "one cell of amorphous Ti₀.₇Ga₀.₃O₁.₈₅", "formula": "Ga12Ti28O74", "method": "Quenched from the melt with the learned potential PET-MAD, which also gave the vibrations, and relaxed with its cell in r²SCAN (our DFT code). The gap with vibrations is from one snapshot, so its difference from the gap at rest is noisy. A gap is at Γ. It passes over one filled level for every 20 anions, and up to as many empty ones that are spread over fewer than ten atoms. The number of empty levels that are passed over is 0 in r²SCAN, 1 in HSE06, and in dielectric-dependent PBE0 1 at rest and 3 in the snapshot. So those four gaps may not all end on the same level. With no empty level passed over in each, and the same filled ones, the gaps would be 3.34, 4.55, 5.16 and 4.82 eV. Our DFT code is version 0.2.0, and VASP is version 6.6.1, in our patched build r10. PET-MAD gives forces in two ways, as the gradient of its energy and by a quicker direct prediction, which needn't agree with it. This cell was quenched with the gradient, and the glasses in the method's own check against measurements with the direct forces. The optical permittivity is from r²SCAN in VASP.", "check_against_measurements": {"summary": "This method failed its check, against internal photoemission from one group on 12 channels and photoemission from seven groups on silicon. Between channels, a change in the insulator's conduction edge over the channel's valence edge was 0.68 eV off (root mean square), where 0.5 was allowed and predicting no change gives 0.70. A change of insulator was 0.69 eV off for electrons, against 0.64, and 0.87 for holes, against 0.92. Without silica, both were about twice as far off as predicting no change. Against internal photoemission, the conduction edges of insulators other than silica lay 0.5 eV too low on silicon, on average, and 0.5 eV too high on germanium. Barriers for holes were 0.7 eV too high on average, and Al₂O₃'s and HfO₂'s on silicon 0.9 to 2.3 eV too high. Nine of the alloy channels weren't compared, SiGe among them. The channel's gap, which the barrier for electrons subtracts, is unchecked, as are the density, the permittivity and the bonds.", "properties": {}}, "caveats": ["By our own rule, a cell is partly crystallised if its cations' strongest Bragg peak is over half a perfect crystal's. Glassy ones have 0.15 to 0.4 of it, and some lie between.", "The hybrid's gaps of these glasses can miss those of real films by about 2 eV either way. Silica's is 9.9 eV against a measured 8.9 (Afanas'ev and Stesmans, 2000)."], "quench_ps": 13.8, "partly_crystallised": false, "density_g_cm3": 3.716, "optical_permittivity_zz": 4.27, "gap_ev": {"r2scan": 3.339, "hse06": 4.572, "dielectric_dependent_pbe0": 5.186, "dielectric_dependent_pbe0_with_vibrations": 5.118}, "cations": {"Ga": {"anions_around": 4.333, "median_bond_angstrom": 1.874}, "Ti": {"anions_around": 5.214, "median_bond_angstrom": 1.916}}, "largest_force_left_ev_angstrom": 0.043, "structure_from_learned_potential": {"lattice_angstrom": [[11.429, 0.0, 0.0], [0.0, 11.429, 0.0], [0.0, 0.0, 11.429]], "sites_fractional": [["O", 0.2039, 0.4484, 0.7071], ["Ga", 0.3252, 0.3316, 0.6724], ["O", 0.599, 0.408, 0.4592], ["O", 0.7555, 0.7593, 0.3803], ["Ti", 0.2294, 0.6002, 0.4258], ["O", 0.4863, 0.1536, 0.1845], ["Ti", 0.1906, 0.1599, 0.4375], ["O", 0.1212, 0.9018, 0.1777], ["Ti", 0.0925, 0.2474, 0.1962], ["O", 0.5643, 0.5494, 0.7753], ["O", 0.2602, 0.9548, 0.7254], ["Ti", 0.4051, 0.801, 0.3178], ["O", 0.825, 0.1606, 0.3932], ["Ti", 0.4656, 0.5748, 0.1472], ["O", 0.5194, 0.5743, 0.9908], ["O", 0.0683, 0.0857, 0.7685], ["Ti", 0.5656, 0.9045, 0.7393], ["Ti", 0.4769, 0.6707, 0.8371], ["O", 0.1609, 0.5085, 0.9674], ["Ti", 0.1223, 0.5283, 0.1395], ["O", 0.9708, 0.5162, 0.1043], ["O", 0.3589, 0.7769, 0.9571], ["O", 0.5076, 0.465, 0.2614], ["O", 0.41, 0.6169, 0.4083], ["O", 0.1382, 0.6999, 0.0644], ["Ti", 0.7484, 0.0662, 0.9262], ["O", 0.8179, 0.9776, 0.5335], ["O", 0.21, 0.2385, 0.5919], ["Ti", 0.6271, 0.4646, 0.9166], ["O", 0.7191, 0.9323, 0.9933], ["O", 0.7063, 0.0016, 0.7724], ["Ti", 0.1939, 0.6107, 0.6768], ["O", 0.2505, 0.7684, 0.3479], ["O", 0.1171, 0.5831, 0.538], ["O", 0.9446, 0.2671, 0.5887], ["O", 0.4328, 0.4169, 0.589], ["O", 0.3018, 0.6755, 0.58], ["Ga", 0.5925, 0.2196, 0.0888], ["Ti", 0.4625, 0.696, 0.5414], ["O", 0.6831, 0.3171, 0.2087], ["O", 0.4573, 0.9638, 0.8443], ["Ti", 0.091, 0.78, 0.2895], ["Ti", 0.7979, 0.7069, 0.2358], ["O", 0.594, 0.345, 0.7832], ["Ga", 0.3691, 0.0511, 0.6291], ["Ga", 0.9373, 0.682, 0.7418], ["Ti", 0.4286, 0.4133, 0.4098], ["O", 0.5827, 0.0768, 0.3939], ["O", 0.0841, 0.2758, 0.3758], ["O", 0.2027, 0.1303, 0.2605], ["O", 0.9489, 0.5427, 0.8224], ["Ga", 0.074, 0.2296, 0.6765], ["O", 0.87, 0.6703, 0.5963], ["O", 0.6991, 0.1933, 0.6027], ["Ti", 0.7398, 0.7758, 0.9522], ["Ga", 0.8185, 0.3042, 0.1155], ["O", 0.7359, 0.5993, 0.9301], ["O", 0.3255, 0.0697, 0.4733], ["O", 0.3194, 0.6146, 0.8173], ["Ga", 0.2646, 0.6399, 0.9708], ["Ga", 0.2499, 0.0001, 0.1735], ["O", 0.5125, 0.984, 0.6196], ["Ti", 0.4472, 0.11, 0.3279], ["Ti", 0.9205, 0.2853, 0.4092], ["O", 0.2986, 0.0215, 0.0249], ["O", 0.9339, 0.2857, 0.2237], ["O", 0.4698, 0.7597, 0.7007], ["O", 0.9181, 0.721, 0.9856], ["O", 0.9787, 0.9056, 0.6595], ["O", 0.4796, 0.7226, 0.203], ["O", 0.5445, 0.3507, 0.9994], ["O", 0.4025, 0.2621, 0.3811], ["Ti", 0.0334, 0.8106, 0.0443], ["Ga", 0.1909, 0.3965, 0.8634], ["O", 0.7407, 0.5576, 0.2455], ["O", 0.8259, 0.4054, 0.3998], ["O", 0.0543, 0.1964, 0.0462], ["O", 0.8476, 0.2081, 0.8277], ["O", 0.4138, 0.187, 0.7066], ["Ti", 0.6037, 0.452, 0.6293], ["O", 0.0786, 0.0683, 0.4873], ["Ga", 0.8135, 0.9094, 0.6926], ["Ga", 0.9738, 0.9513, 0.503], ["O", 0.8398, 0.7965, 0.8082], ["Ti", 0.8854, 0.5438, 0.9635], ["O", 0.9514, 0.7643, 0.1982], ["Ti", 0.7137, 0.0964, 0.4857], ["O", 0.7911, 0.4038, 0.9889], ["O", 0.7527, 0.4255, 0.656], ["O", 0.1246, 0.8889, 0.9143], ["O", 0.6845, 0.8223, 0.6295], ["Ti", 0.7373, 0.7112, 0.5321], ["O", 0.5737, 0.1419, 0.9296], ["O", 0.3389, 0.3307, 0.8492], ["Ti", 0.6819, 0.4311, 0.3186], ["O", 0.1686, 0.3792, 0.1703], ["O", 0.4876, 0.8223, 0.4531], ["O", 0.3786, 0.9552, 0.2656], ["O", 0.6073, 0.6098, 0.557], ["Ti", 0.3212, 0.9233, 0.9073], ["O", 0.0224, 0.8325, 0.4145], ["O", 0.5994, 0.7781, 0.8751], ["Ga", 0.8092, 0.2773, 0.6854], ["O", 0.1177, 0.6085, 0.2894], ["O", 0.3135, 0.5697, 0.1182], ["Ti", 0.1075, 0.9205, 0.7597], ["O", 0.0967, 0.7277, 0.7407], ["O", 0.0719, 0.2961, 0.8252], ["O", 0.2711, 0.4505, 0.4073], ["Ti", 0.9894, 0.1578, 0.9008], ["O", 0.7494, 0.1687, 0.06], ["O", 0.9125, 0.0265, 0.9407], ["Ti", 0.4885, 0.2465, 0.8476], ["O", 0.7173, 0.752, 0.1147]]}, "structure_after_r2scan": {"lattice_angstrom": [[11.312, -0.062, -0.057], [-0.062, 11.896, -0.042], [-0.057, -0.042, 11.16]], "sites_fractional": [["O", 0.1994, 0.444, 0.706], ["Ga", 0.3326, 0.3128, 0.6731], ["O", 0.599, 0.4141, 0.4554], ["O", 0.7509, 0.7553, 0.3779], ["Ti", 0.2323, 0.5852, 0.4246], ["O", 0.4961, 0.1474, 0.1828], ["Ti", 0.1861, 0.1612, 0.4422], ["O", 0.1206, 0.8921, 0.1892], ["Ti", 0.0961, 0.2525, 0.1953], ["O", 0.5636, 0.5469, 0.7792], ["O", 0.2491, 0.9565, 0.7503], ["Ti", 0.406, 0.8139, 0.3076], ["O", 0.8283, 0.1679, 0.3871], ["Ti", 0.4644, 0.5746, 0.1555], ["O", 0.5142, 0.5643, 0.9967], ["O", 0.1159, 0.1186, 0.798], ["Ti", 0.5613, 0.8958, 0.7393], ["Ti", 0.4798, 0.6677, 0.8425], ["O", 0.1599, 0.5101, 0.9669], ["Ti", 0.1212, 0.5246, 0.143], ["O", 0.9681, 0.5117, 0.1068], ["O", 0.3558, 0.7662, 0.9518], ["O", 0.5009, 0.456, 0.2554], ["O", 0.4136, 0.5864, 0.4229], ["O", 0.1375, 0.6915, 0.072], ["Ti", 0.7617, 0.067, 0.9121], ["O", 0.8243, 0.975, 0.53], ["O", 0.2021, 0.2549, 0.5868], ["Ti", 0.6227, 0.4628, 0.9193], ["O", 0.7577, 0.9349, 0.9838], ["O", 0.7036, 0.9969, 0.7661], ["Ti", 0.1992, 0.6092, 0.681], ["O", 0.2624, 0.7549, 0.3417], ["O", 0.1225, 0.5594, 0.5387], ["O", 0.9435, 0.3041, 0.5769], ["O", 0.4323, 0.4052, 0.5907], ["O", 0.2943, 0.6828, 0.5737], ["Ga", 0.6014, 0.2135, 0.0849], ["Ti", 0.457, 0.689, 0.5387], ["O", 0.6851, 0.3172, 0.1997], ["O", 0.4632, 0.9516, 0.8574], ["Ti", 0.0952, 0.7728, 0.3018], ["Ti", 0.7925, 0.7025, 0.2341], ["O", 0.5905, 0.3459, 0.779], ["Ga", 0.3517, 0.0422, 0.6464], ["Ga", 0.9353, 0.6782, 0.7425], ["Ti", 0.4245, 0.4071, 0.4082], ["O", 0.5833, 0.0741, 0.402], ["O", 0.0834, 0.2779, 0.3721], ["O", 0.1985, 0.1321, 0.257], ["O", 0.9335, 0.5417, 0.8191], ["Ga", 0.0811, 0.3426, 0.6503], ["O", 0.8703, 0.6722, 0.5914], ["O", 0.709, 0.1905, 0.5992], ["Ti", 0.7459, 0.7784, 0.9556], ["Ga", 0.8209, 0.3062, 0.1038], ["O", 0.7279, 0.5994, 0.9397], ["O", 0.3145, 0.0751, 0.4864], ["O", 0.3215, 0.6024, 0.8149], ["Ga", 0.2621, 0.6374, 0.9713], ["Ga", 0.2391, 0.0009, 0.1765], ["O", 0.4875, 0.9648, 0.625], ["Ti", 0.4497, 0.1127, 0.3289], ["Ti", 0.9179, 0.2945, 0.3958], ["O", 0.2903, 0.0099, 0.0249], ["O", 0.9355, 0.2927, 0.2164], ["O", 0.4718, 0.7494, 0.7036], ["O", 0.9112, 0.7127, 0.9947], ["O", 0.9868, 0.9206, 0.6747], ["O", 0.4805, 0.7212, 0.2062], ["O", 0.5436, 0.34, 0.996], ["O", 0.4054, 0.2563, 0.3801], ["Ti", 0.0347, 0.7992, 0.0541], ["Ga", 0.1979, 0.3976, 0.8699], ["O", 0.7217, 0.5614, 0.2313], ["O", 0.8242, 0.413, 0.384], ["O", 0.0499, 0.2045, 0.0406], ["O", 0.8451, 0.2147, 0.8199], ["O", 0.4142, 0.1765, 0.7111], ["Ti", 0.6, 0.4553, 0.6267], ["O", 0.0684, 0.0741, 0.4796], ["Ga", 0.8155, 0.9064, 0.692], ["Ga", 0.9846, 0.9501, 0.5109], ["O", 0.8423, 0.7928, 0.8057], ["Ti", 0.8774, 0.5453, 0.9653], ["O", 0.9522, 0.7543, 0.2138], ["Ti", 0.7254, 0.0954, 0.4816], ["O", 0.7838, 0.4059, 0.9821], ["O", 0.7494, 0.4277, 0.6548], ["O", 0.1111, 0.8782, 0.9324], ["O", 0.6837, 0.8224, 0.6273], ["Ti", 0.7328, 0.7095, 0.5326], ["O", 0.5863, 0.1385, 0.9202], ["O", 0.3373, 0.3246, 0.8475], ["Ti", 0.6782, 0.4332, 0.3088], ["O", 0.1705, 0.3796, 0.1643], ["O", 0.4886, 0.8073, 0.4464], ["O", 0.3735, 0.9638, 0.2696], ["O", 0.6064, 0.6097, 0.5615], ["Ti", 0.3205, 0.9136, 0.9064], ["O", 0.0416, 0.829, 0.4348], ["O", 0.6002, 0.7766, 0.8822], ["Ga", 0.8094, 0.2873, 0.6801], ["O", 0.1168, 0.6039, 0.2952], ["O", 0.311, 0.5699, 0.1245], ["Ti", 0.0778, 0.9716, 0.8032], ["O", 0.096, 0.7008, 0.7463], ["O", 0.0581, 0.3236, 0.818], ["O", 0.2664, 0.4393, 0.3946], ["Ti", 0.0003, 0.1861, 0.8852], ["O", 0.7627, 0.1673, 0.0524], ["O", 0.9349, 0.034, 0.8856], ["Ti", 0.4962, 0.2444, 0.8497], ["O", 0.7143, 0.7682, 0.1199]]}, "run_times": ["r²SCAN and HSE06 on the channel's crystal in our DFT code (8 atoms): 26 s on 16 vCPUs (Intel Xeon).", "melt and quench of the insulator on the channel with PET-MAD, 10 runs (218 atoms): 1,131 to 3,279 s each on 16 vCPUs (AMD EPYC).", "r²SCAN relaxation of the stack in our DFT code, 10 runs (218 atoms): 140 to 341 s each on 16 vCPUs (AMD EPYC, Intel Xeon).", "melt, quench and vibrations of the glass with PET-MAD, on its energy's gradient, 6 runs (114 atoms): 4,845 to 5,196 s each on 4 vCPUs (AMD EPYC).", "r²SCAN relaxation of the glass in our DFT code, 6 runs (114 atoms): 196 to 610 s each on 16 vCPUs (AMD EPYC).", "levels of the glass in our DFT code, once with HSE06 and twice with dielectric-dependent PBE0, 6 runs (114 atoms): 370 to 831 s each on 16 vCPUs (AMD EPYC, Intel Xeon)."]}